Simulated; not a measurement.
{"formula": "Cs3Bi2Br9", "space_group": "P-3m1", "property": "the band gap in LAK, TASK, mTASK or HLE17, semilocal stand-ins for a hybrid", "method": {"name": "a meta-GGA made for gaps, starting from the crystal as relaxed in r²SCAN+rVV10", "program": "VASP 6.6.1", "settings": {"functional": "HLE17"}, "run_in": "HLE17", "in_general": "Each meta-GGA is self-consistent on the ground state's structure and magnetic order, without spin–orbit coupling. Against measured gaps, our mean signed errors for s–p semiconductors and for insulators over 4.5 eV were: TASK +0.1 and −0.5 eV, mTASK +0.4 and +0.5, LAK −0.2 and −2.4, HLE17 −0.3 and −1.7, and r²SCAN −0.6 and −2.5. All were low for oxides with empty d shells, and TASK averaged −0.7 in oxides and fluorides. VASP gives the levels, and our own scripts find the band edges. Any check in GPAW calls Libxc through a wrapper of our own for LAK and HLE17, and makes some of its PAW files afresh.", "caveats": ["HLE17's authors scaled its exchange and correlation empirically, partly to match semiconductors' measured band gaps, and this crystal may have been among those used."]}, "structure": {"cell": {"a": 7.896, "c": 9.798}, "sites": [["Cs", "1a", 0, 0, 0], ["Cs", "2d", "1/3", "2/3", 0.336], ["Bi", "2d", "1/3", "2/3", 0.8068], ["Br", "3e", 0.5, 0, 0], ["Br", "6i", 0.1638, 0.8362, 0.6593]], "relaxed_in": "r²SCAN+rVV10", "starting_structure": "a measured one from the Crystallography Open Database"}, "values": {"band_gap_in_HLE17_in_eV": 3.03, "excess_of_the_least_direct_gap_over_the_band_gap_in_HLE17_in_eV": 0}, "notes_on_the_results": {"notes": ["Band gap in HLE17, by VASP, on the structure that r²SCAN+rVV10 gave: 3.03 eV, direct, at Γ.", "Band gap in r²SCAN+rVV10 itself, by our DFT code in the ground state: 2.76 eV, indirect, from a point near k = (0.11, 0.11, 0) to Γ. Here k is in the reciprocal axes of the conventional cell."]}, "run_times": {"this_calculation": ["VASP, HLE17 ground state and band-edge search (14 atoms, 18 k-points): 4.6 min on 16 vCPUs (Intel Xeon)."]}}